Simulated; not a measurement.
{"formula": "BaCaAmSbO6", "space_group": "C2/c", "property": "orbital make-up of the electronic states", "method": {"name": "r²SCAN, with Löwdin's projections of the states", "program": "our DFT code", "known_error": "In our tests on 61 crystals, our DFT code and VASP agreed within 0.05 eV on a centre and 1 point on a share nine times in ten, but another choice of orbitals often changes a share by 10 to 60% of itself, and typically moves a centre by 0.1 eV, or by 0.3 for an early metal's d and 0.7 for a metal's p."}, "notes": ["Our DFT code projects the states on free atoms' orbitals, made orthogonal by Löwdin's method, and our own script averages over energy, so counts and shares are approximate.", "A shell's centre is the mean energy of the middle 80% of its filled states, over all its element's atoms, and its marks are the means around their 10% and 90% points. Its count includes its share of the bonds, so a formally empty shell has one too.", "What a shell has below the lowest energy that is counted, as in the 2s bands of N, O and F, is left out, so its count can be short.", "Energies are from the valence-band top, and states are counted down to −12 eV, or −17 for Ba 5p and Sb 5s. A shell may have gaps between its marks, so its centre is a mean and needn't be a level. Weight in a distant band can pull a mark far out, and the centre too.", "In reality the 5f states of Am are much changed by spin–orbit coupling and by correlation, which are left out, so their figures are only a rough guide.", "The shares of the highest filled and the lowest empty state are means over any states that are degenerate with them. Those within 0.3 eV can differ, since a flatter band nearby can outweigh that state.", "The rest of the states lies in shells that aren't named, such as most elements' outer s, or in no orbital, as between the atoms. Most metals' empty p shells aren't projected on, so their neighbours' counts and shares take in part of that weight.", "The empty d shells of Ba and Ca are projected on for the shares, and not for the counts.", "The d shells of Ba, Ca and Am are wide enough to take in part of the neighbours' states, so their weight in the filled states can be too high.", "These states are calculated without spin–orbit coupling, which would split Ba 5p and Sb 5p.", "The remaining notes are on the crystal's structure and ground state.", "Nearly all the compounds of Am from which the hull is built are copies of like elements' compounds, so a missing competing phase is likelier than usual.", "A partly filled 5f shell has several states in r²SCAN, and a calculation can end in one that is up to 0.1 eV per atom above the lowest, with another gap and another ranking of the magnetic orders. In our tests against measurement, r²SCAN bound trivalent americium too weakly, by about 0.8 eV for each Am atom, and tetravalent by 0.4. So it can make americium divalent where it really isn't.", "The ground state's moments on americium are the spins alone, without the orbital moments that spin–orbit coupling brings. In trivalent americium, the usual kind, the orbital moment cancels the spin, so americium may really have no moment.", "r²SCAN puts the filled 5f levels of americium too high and the empty ones too low, so the real gap may be much wider than r²SCAN's, as it was by 1.5 to 2 eV in our tests of three dioxides.", "With spin–orbit coupling a gap in r²SCAN is usually too narrow, so it needn't be nearer the real one than the gap without.", "r²SCAN can choose the wrong magnetic order, or give one to a crystal that really has none."], "values": {"filled_shells": {"Ba 5p": {"electrons_per_atom": 5.9, "centre_eV": -12.56, "lower_mark_eV": -12.7, "upper_mark_eV": -11.2}, "Am 6d": {"electrons_per_atom": 1.3, "centre_eV": -4.52, "lower_mark_eV": -6.5, "upper_mark_eV": -3.3}, "Am 5f": {"electrons_per_atom": 6.3, "centre_eV": -0.79, "lower_mark_eV": -3.0, "upper_mark_eV": -0.1}, "Sb 5s": {"electrons_per_atom": 0.7, "centre_eV": -9.42, "lower_mark_eV": -9.6, "upper_mark_eV": -8.9}, "Sb 5p": {"electrons_per_atom": 1.1, "centre_eV": -6.22, "lower_mark_eV": -6.7, "upper_mark_eV": -5.5}, "O 2p": {"electrons_per_atom": 5.0, "centre_eV": -3.94, "lower_mark_eV": -6.4, "upper_mark_eV": -2.8}}, "shares_within_0.3_eV_of_the_valence_band_top_percent": {"Am 5f": 85, "O 2p": 11, "Ca 3d": 1, "the rest": 2}, "shares_within_0.3_eV_of_the_conduction_band_bottom_percent": {"Am 5f": 84, "O 2p": 9, "Sb 5s": 1, "Ba 5d": 1, "Ca 3d": 1, "the rest": 3}, "shares_of_the_highest_filled_state_percent": {"Am 5f": 83, "O 2p": 14, "the rest": 2}, "shares_of_the_lowest_empty_state_percent": {"Am 5f": 84, "O 2p": 7, "Sb 5s": 3, "Ca 3d": 1, "Ba 5d": 1, "the rest": 4}, "other_spins_edge_below_the_valence_band_top_eV": 2.49, "other_spins_edge_above_the_conduction_band_bottom_eV": 1.54, "top_and_bottom_have_opposite_spins": false}, "structure": {"cell": {"a": 8.426, "b": 8.295, "c": 8.484, "beta": 90.2}, "sites": [["Ba", "4e", 0, 0.0154, 0.25], ["Ca", "4e", 0, 0.5161, 0.25], ["Am", "4c", 0.25, 0.25, 0], ["Sb", "4d", 0.25, 0.25, 0.5], ["O", "8f", 0.0231, 0.3027, 0.4425], ["O", "8f", 0.1941, 0.2747, 0.7295], ["O", "8f", 0.2018, 0.0165, 0.5051]], "relaxed_in": "r²SCAN", "starting_structure": "a guess, made by putting other elements into another crystal's structure, with its cell estimated from like compounds, by learned potentials and a fit to DFT's volumes"}, "ground_state": {"method": "r²SCAN", "program": "our DFT code", "energy_above_hull_meV_per_atom": 68, "magnetic_order": "ferromagnetic"}, "notes_on_the_results": {"notes": ["The highest energy at which Ba 5p holds most of the states is −12.34 eV, and the next band begins 2.50 eV above that.", "The remaining notes are on the crystal's structure and ground state.", "The crystal's relaxation began in space group P-1 with 20 atoms in the primitive cell, and ended within 0.03 Å of the higher symmetry of space group C2/c."]}, "run_times": {"this_property": ["Our DFT code, r²SCAN single point with density of states, 2 runs (20 atoms, 100 k-points, 700-point k-mesh for the density of states, spin-polarised): 3.3 to 7.7 min each on 16 vCPUs (Intel Xeon).", "Of these, the runs added for the analysis of the shells (methods run: r²SCAN) used 52 vCPU-minutes.", "Of these, the runs added for the analysis of the band edges (methods run: r²SCAN) used 2.1 vCPU-hours.", "A calculation may also rest on runs that weren't added for it."]}}